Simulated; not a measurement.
{"material": "Pbam Ru₅Si₃(110) on Pm-3m SrHg(110)", "family": "joints between two conductors", "design": {"substrate": "SrHg", "film": "Ru5Si3", "fit": 1}, "method": "One abrupt interface between two stoichiometric slabs in vacuum, at 0 K, with the film strained to the substrate. Indices are on the axes of each space group's standard setting. Each crystal was relaxed beforehand in r²SCAN+rVV10 in VASP. The learned potential PET-MAD ranked its faces and endings, and with D3 chose the arrangement, and but for magnetic metals and some other magnets set the film's thinning and inner displacements and each slab's far face, which DFT holds as they are. r²SCAN+rVV10 in our DFT code (PAW, 480 eV, dipole correction) relaxed up to 6 Å on each side of the interface, and the same atoms of each slab alone, for up to three pairs of endings. The values are those of the pair with the highest work of separation less the cost of its two cuts, which is the potential's less what the bare slabs gain in DFT.", "check_against_measurements": {"summary": "The works were compared with published values for 30 pairs. The 6 pairs of solid elements, whose values rest on estimated surface energies, were 0.27 J/m² off (root mean square), but the 24 of a metal on a carbide, nitride or boride, mostly measured as liquid drops and then raised by 28% (the median by which the solid metals' calculated surface energies exceed their liquids' measured surface tensions), were 1.3 J/m² too high on average, and their differences hardly beat predicting none (1.15 against 1.26 J/m²). The work functions of 41 faces, nearly all of elements, were 0.31 eV off, and 0.11 eV too low on average. Works between other compounds, and the distance, are unchecked. About a fifth of the library was added after this comparison: most of its magnets, ordered alloys and semimetals, every crystal of over 24 atoms, and those with Pr, Nd or a noble gas.", "properties": {"work of separation": {"bar": "missed, with an error in a change of 1.18 J/m², against a bar of 0.45 and 1.44 for predicting no change", "least_change_taken_as_resolved": "1.45 J/m²"}, "contact potential": {"bar": "missed, with an error in a change of 0.41 eV, against a bar of 0.30 and 0.82 for predicting no change", "least_change_taken_as_resolved": "0.45 eV"}}}, "warnings": ["Nothing tests how far the two crystals would react in time, or whether this interface could be grown. Other faces, endings or oxygen contents can give very different values."], "substrate": {"formula": "SrHg", "space_group": "Pm-3m", "lattice_lengths_A": [3.949, 3.949, 3.949], "face": "(110)", "cells_in_the_ending": 1, "outer_planes_before_relaxing": "SrHg, SrHg at 2.8 Å", "on_the_relaxed_bare_face": "each element's outermost atom lies at a depth of 0.0 Å for Sr and 0.3 Å for Hg", "bare_work_function_eV": 2.9}, "film": {"formula": "Ru5Si3", "space_group": "Pbam", "lattice_lengths_A": [5.232, 9.775, 4.016], "face": "(110)", "cells_in_the_ending": 1, "outer_planes_before_relaxing": "Ru₂, RuSi₂ at 0.4 Å, Ru at 0.6 Å, RuSi at 1.5 Å", "on_the_relaxed_bare_face": "each element's outermost atom lies at a depth of 0.0 Å for Ru and 0.0 Å for Si", "note": "The lattice lengths are the unstrained crystal's, and the bare levels the strained film's.", "bare_work_function_eV": 4.82}, "fit": "1 cell of Ru₅Si₃(110) on 2 of SrHg(110), with [001] along [001], in 44.1 Å² and 68 atoms; the film is strained by +0.7% and −1.7% in the plane and +0.9% along its normal", "values": {"work_of_separation_J_per_m2": 2.72, "shortest_distance_across_A": 2.76, "contact_potential_eV": 1.92}, "standard_errors": {"work_of_separation_J_per_m2": 0.15, "contact_potential_eV": 0.06, "shortest_distance_across_A": 0.05}, "definitions": {"work_of_separation_J_per_m2": "The energy to part the interface into two relaxed slabs, with the film still strained.", "shortest_distance_across_A": "The shortest distance between an atom of the substrate and one of the film.", "contact_potential_eV": "The film's work function less the substrate's, on the bare faces that join.", "standard_errors": "Rough allowances for tied endings, a field in a slab, charge in r²SCAN's bands or a semimetal's gap on the k-mesh. They aren't statistical, and leave out the method's own error."}, "search": ["the learned potential PET-MAD, with D3's dispersion, relaxed 30 placings of 3 pairs of endings, and has a work of separation of 2.53 J/m² for this one", "SrHg ends, before relaxing and in one cell of its face, in SrHg, SrHg at 2.8 Å", "Ru₅Si₃ ends, before relaxing and in one cell of its face, in Ru₂, RuSi₂ at 0.4 Å, Ru at 0.6 Å, RuSi at 1.5 Å"], "other_endings": ["in the same DFT with Ru₅Si₃ ending in Ru, Ru₂Si₂ at 0.5 Å, Ru at 1.1 Å, RuSi at 1.7 Å, which ranks 0.39 J/m² behind: contact potential +1.80 eV and work of separation 2.42 J/m², with a bare work function of 4.70 eV for Ru₅Si₃ and Ru–Hg nearest across (its joined cell's furthest atom, of Hg, moved 0.46 Å)", "in the same DFT with Ru₅Si₃ ending in RuSi, Ru at 0.7 Å, Ru₂Si₂ at 1.2 Å, Ru at 1.8 Å, which ranks 0.43 J/m² behind: contact potential +1.91 eV and work of separation 2.28 J/m², with a bare work function of 4.81 eV for Ru₅Si₃ and Ru–Hg nearest across (its joined cell's furthest atom, of Hg, moved 0.32 Å)", "another pair of endings ties with the first, in this ranking or in the potential's alone, so its values could have come first"], "bonding": "shortest distance across 2.76 Å (Si–Hg, the film's atom first); contacts within 1.17 times their covalent radii and 0.7 Å of both atoms' shortest: Si–Hg 2.3 per nm² at 2.76 Å, Ru–Hg 9.1 per nm² at 2.83–2.93 Å, Ru–Sr 11.3 per nm² at 3.10–3.57 Å, Si–Sr 9.1 per nm² at 3.17–3.30 Å", "structure": {"cell_A": [[3.949, 0.0, 0.0], [0.0, 11.168, 0.0], [0.0, 0.0, 40.32]], "symbols": "Sr Hg Sr Hg Sr Hg Sr Hg Sr Hg Sr Hg Sr Hg Sr Hg Sr Hg Sr Hg Si Ru Ru Si Ru Ru Si Ru Ru Si Ru Ru Si Si Ru Ru Si Ru Ru Si Ru Ru Si Ru Ru Si Ru Ru Si Si Ru Ru Si Ru Ru Si Ru Ru Si Ru Ru Si Ru Ru Si Si Ru Ru", "substrate_atoms": 20, "positions_from_the_learned_potential_A": [[3.95, 11.17, 7.08], [1.97, 2.79, 7.25], [0.0, 2.79, 9.94], [1.97, 0.0, 9.85], [0.0, 0.0, 12.69], [1.97, 2.79, 12.69], [3.95, 2.81, 15.52], [1.97, 0.02, 15.42], [0.0, 11.15, 18.21], [1.97, 2.84, 18.3], [3.95, 5.58, 7.08], [1.97, 8.37, 7.25], [0.0, 8.38, 9.94], [1.97, 5.59, 9.85], [0.0, 5.58, 12.69], [1.97, 8.38, 12.69], [3.95, 8.37, 15.45], [1.98, 5.6, 15.5], [0.0, 5.56, 18.42], [1.98, 8.43, 18.22], [3.94, 1.34, 33.24], [3.94, 10.06, 33.05], [1.97, 3.12, 32.8], [3.94, 7.59, 32.07], [1.97, 6.03, 32.14], [1.97, 0.48, 32.05], [3.94, 4.47, 32.19], [1.97, 8.94, 31.73], [3.94, 2.29, 31.1], [3.94, 10.77, 30.84], [1.97, 4.02, 30.26], [3.94, 5.83, 30.17], [1.97, 1.67, 29.85], [1.97, 7.24, 29.95], [3.94, 8.54, 29.65], [1.97, 10.44, 29.56], [3.94, 3.77, 28.81], [3.94, 1.11, 28.62], [1.97, 5.66, 28.15], [3.94, 9.99, 27.67], [1.97, 8.47, 27.6], [1.97, 2.89, 27.6], [3.94, 6.95, 27.53], [1.97, 0.11, 27.06], [3.94, 4.65, 26.55], [3.95, 1.99, 26.37], [1.97, 6.47, 25.6], [3.94, 8.35, 25.54], [1.97, 4.11, 25.33], [1.97, 9.66, 25.26], [3.94, 11.06, 25.08], [1.97, 1.76, 24.98], [3.94, 6.28, 24.18], [3.94, 3.48, 24.07], [1.97, 8.05, 23.39], [3.94, 1.26, 23.06], [1.97, 10.92, 23.1], [1.97, 5.26, 23.17], [3.94, 9.28, 23.0], [1.97, 2.58, 22.44], [3.94, 6.76, 21.76], [3.95, 4.28, 21.83], [1.97, 9.29, 20.91], [3.94, 10.8, 21.12], [1.97, 6.97, 20.61], [1.97, 0.99, 20.68], [3.94, 2.38, 20.4], [1.97, 4.64, 20.56]], "relaxed_positions_A": [[3.95, 11.17, 7.08], [1.97, 2.79, 7.25], [0.0, 2.79, 9.94], [1.97, 0.0, 9.85], [0.0, 0.0, 12.69], [1.97, 2.79, 12.69], [3.95, 2.82, 15.46], [1.97, 0.02, 15.4], [-0.0, 11.12, 18.15], [1.97, 2.92, 18.16], [3.95, 5.58, 7.08], [1.97, 8.37, 7.25], [0.0, 8.38, 9.94], [1.97, 5.59, 9.85], [0.0, 5.58, 12.69], [1.97, 8.38, 12.69], [3.95, 8.38, 15.39], [1.97, 5.62, 15.46], [-0.0, 5.61, 18.3], [1.97, 8.46, 18.16], [3.95, 1.22, 33.3], [3.95, 9.95, 33.11], [1.97, 3.0, 32.86], [3.95, 7.48, 32.13], [1.97, 5.91, 32.2], [1.97, 0.36, 32.11], [3.95, 4.36, 32.25], [1.97, 8.82, 31.79], [3.94, 2.17, 31.16], [3.95, 10.66, 30.9], [1.97, 3.9, 30.31], [3.95, 5.72, 30.23], [1.97, 1.55, 29.9], [1.97, 7.12, 30.0], [3.95, 8.43, 29.71], [1.97, 10.33, 29.62], [3.95, 3.65, 28.87], [3.95, 0.99, 28.67], [1.97, 5.55, 28.21], [3.95, 9.87, 27.72], [1.97, 8.35, 27.66], [1.97, 2.77, 27.66], [3.95, 6.83, 27.59], [1.97, -0.01, 27.12], [3.95, 4.54, 26.61], [3.95, 1.88, 26.43], [1.97, 6.35, 25.66], [3.95, 8.23, 25.59], [1.97, 4.01, 25.34], [1.97, 9.52, 25.29], [3.95, 10.95, 25.25], [1.97, 1.65, 25.01], [3.95, 6.31, 24.12], [3.95, 3.45, 24.04], [1.97, 7.97, 23.39], [3.95, 1.21, 23.43], [1.97, 10.71, 23.18], [1.97, 5.2, 23.15], [3.95, 9.15, 22.48], [1.97, 2.39, 22.32], [3.95, 6.75, 21.68], [3.95, 4.23, 21.8], [1.97, 9.38, 20.86], [3.95, 11.35, 21.36], [1.97, 7.03, 20.52], [1.97, 1.04, 20.38], [3.95, 2.56, 20.15], [1.97, 4.68, 20.51]], "largest_force_eV_per_A": 0.035}, "run_times": ["structure search with the learned potential PET-MAD and D3 (68 atoms): 137 s on 16 vCPUs (AMD EPYC).", "r²SCAN+rVV10 relaxation of a slab in our DFT code, 7 runs (20 to 68 atoms): 65 to 269 s each on 16 vCPUs (Intel Xeon).", "r²SCAN+rVV10 single point of a slab in our DFT code, 7 runs (20 to 68 atoms): 53 to 380 s each on 16 vCPUs (AMD EPYC, Intel Xeon)."]}